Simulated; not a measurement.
{"formula": "Te2SO4F6", "space_group": "P2_12_12_1", "property": "electronic permittivity and Born charges", "method": {"name": "HSE06 perturbation theory, with the ions held, on the structure from r²SCAN", "program": "dft", "known_error": "In our tests of HSE06 on 19 crystals without moments, the electronic permittivity was typically 2% from the measured one, and at worst 35% too low."}, "notes": ["The indices and the reflectance, at normal incidence, hold well below the gap and above the vibrations, and the polarisability is by Clausius and Mossotti's relation. A single permittivity is a mean over directions, and the single index and the reflectance follow from the mean electronic permittivity. The principal indices are listed lowest first, and the birefringence is their spread.", "Tensors have x along a and y in the plane of a and b, and a Born tensor is that of the atom at its site's listed position, with a row for each direction of the field. An element's sites are numbered in the structure's order.", "The structure's stability wasn't tested in HSE06.", "The values leave out spin–orbit coupling.", "The remaining notes are on the crystal's structure and ground state.", "The gap in r²SCAN is typically 20 to 30% too narrow, by our tests.", "With spin–orbit coupling a gap in r²SCAN is usually too narrow, so it needn't be nearer the real one than the gap without."], "caution": "The crystal's structure or ground state is in some doubt; see the notes after the results.", "values": {"electronic_permittivity": 2.58, "refractive_index": 1.61, "principal_refractive_indices": [1.555, 1.623, 1.642], "birefringence": 0.087, "reflectance_below_the_gap": 0.054, "electronic_polarisability_Å3_per_formula_unit": 16.4, "electronic_permittivity_tensor": [[2.42, 0, 0], [0, 2.63, 0], [0, 0, 2.7]], "born_charges_e": [{"site": "Te1", "mean": 4.57, "tensor": [[4.1, 0.84, -0.17], [0.79, 5.36, 0.7], [-0.83, 0.33, 4.23]]}, {"site": "Te2", "mean": 4.47, "tensor": [[4.1, -0.4, -0.58], [-0.79, 3.87, -0.38], [0.01, -0.09, 5.44]]}, {"site": "S", "mean": 4.19, "tensor": [[3.88, -0.32, -0.67], [0.72, 4.46, 0.67], [1.18, -0.77, 4.23]]}, {"site": "O1", "mean": -1.8, "tensor": [[-1.29, -0.72, -0.33], [-1.15, -2.71, -1.15], [-0.7, -0.92, -1.38]]}, {"site": "O2", "mean": -1.89, "tensor": [[-1.42, 0.69, 0.94], [0.47, -1.62, -1.19], [0.51, -0.81, -2.63]]}, {"site": "O3", "mean": -1.8, "tensor": [[-0.89, 0.23, -0.21], [0.11, -1.98, 1.15], [-0.48, 1.57, -2.53]]}, {"site": "O4", "mean": -1.84, "tensor": [[-2.51, 0.81, 0.45], [0.68, -1.16, -0.11], [0.95, -0.56, -1.86]]}, {"site": "F1", "mean": -0.88, "tensor": [[-0.56, 0.25, 0.02], [0.32, -1.44, 0.01], [-0.07, 0.04, -0.64]]}, {"site": "F2", "mean": -1.22, "tensor": [[-0.5, 0.25, 0.06], [0.37, -2.36, -0.65], [0.23, -0.83, -0.79]]}, {"site": "F3", "mean": -1.0, "tensor": [[-0.93, -0.13, -0.47], [-0.38, -0.49, -0.32], [-0.71, -0.06, -1.58]]}, {"site": "F4", "mean": -0.98, "tensor": [[-1.5, -0.1, 0.53], [-0.48, -0.51, 0.21], [0.7, 0.05, -0.91]]}, {"site": "F5", "mean": -0.8, "tensor": [[-0.77, 0.06, -0.23], [0.04, -0.72, 0.16], [-0.27, 0.24, -0.92]]}, {"site": "F6", "mean": -1.02, "tensor": [[-1.71, -0.34, 0.26], [-0.67, -0.69, 0.08], [0.66, 0.13, -0.66]]}]}, "structure": {"cell": {"a": 9.019, "b": 9.086, "c": 9.698}, "sites": [["Te", "4a", 0.0446, 0.1529, 0.0336], ["Te", "4a", 0.0632, 0.6724, 0.9165], ["S", "4a", 0.1597, 0.4589, 0.2165], ["O", "4a", 0.0445, 0.3508, 0.1754], ["O", "4a", 0.1327, 0.5081, 0.3604], ["O", "4a", 0.1586, 0.5865, 0.1229], ["O", "4a", 0.1915, 0.6108, 0.7138], ["F", "4a", -0.0067, 0.9766, 0.6027], ["F", "4a", 0.0857, 0.9704, 0.9406], ["F", "4a", 0.0656, 0.2213, 0.7298], ["F", "4a", 0.1057, 0.2005, 0.4721], ["F", "4a", 0.1515, 0.0767, 0.1805], ["F", "4a", 0.2297, 0.2195, 0.9672]], "relaxed_in": "r²SCAN", "starting_structure": "a calculated one from the Materials Project"}, "ground_state": {"method": "r²SCAN", "program": "dft", "energy_above_hull_meV_per_atom": 0, "magnetic_order": "none"}, "notes_on_the_results": {"notes": ["The remaining notes are on the crystal's structure and ground state.", "The ground state's band edges weren't searched for again with spin–orbit coupling, so its gap with that may be too wide."]}, "run_times": {"this_property": ["HSE06 single point (52 atoms, 4 k-points): 29 s on 16 vCPUs (AMD EPYC).", "HSE06 DFPT permittivity and Born charges with their ground state (52 atoms, 4 k-points, further k-points of its own for the field's response): 1.9 min on 32 vCPUs (AMD EPYC).", "Together these used 69 vCPU-minutes."]}}